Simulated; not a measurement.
{"formula": "Rb2CdThSe4", "space_group": "P2/m", "property": "Bader charges", "method": {"name": "r²SCAN+rVV10, with Bader's analysis of the density", "program": "our DFT code", "known_error": "In our tests on over 100 crystals, our DFT code's and VASP's mean charges of an element differed by 0.01 e in the median, and by about 0.3 e at most, in perchlorates, where our DFT code's match a calculation with all the electrons."}, "notes": ["Sites are numbered by element in the order of the structure's list, and are given only where an element's atoms differ by 0.05 e or more.", "A Bader charge is not an oxidation state: in a salt it's usually smaller, and in an alloy it also counts how the atoms share the space.", "Our own script averages the atoms' charges, and gives any maximum of the density on a bond between two like atoms of a non-metal or metalloid to those atoms.", "The values leave out spin–orbit coupling.", "The remaining notes are on the crystal's structure and ground state.", "The gap in r²SCAN+rVV10 is typically 20 to 30% too narrow, by our tests."], "structure": {"cell": {"a": 7.281, "b": 4.284, "c": 8.358, "beta": 108.44}, "sites": [["Rb", "1a", 0, 0, 0], ["Rb", "1e", 0.5, 0.5, 0], ["Cd", "1f", 0, 0.5, 0.5], ["Th", "1g", 0.5, 0, 0.5], ["Se", "2m", 0.2275, 0, 0.6916], ["Se", "2n", 0.2721, 0.5, 0.2925]], "relaxed_in": "r²SCAN+rVV10", "starting_structure": "a calculated one from the Alexandria database"}, "values": {"mean_charges_e": {"Rb": 0.79, "Cd": 0.9, "Th": 2.26, "Se": -1.18}, "charges_of_unlike_sites_e": {"Se1": -1.14, "Se2": -1.23}, "mean_basin_volumes_Å3": {"Rb": 28.4, "Cd": 19.3, "Th": 22.1, "Se": 37.3}}, "ground_state": {"method": "r²SCAN+rVV10", "program": "our DFT code", "energy_above_hull_meV_per_atom": 40, "magnetic_order": "none"}, "run_times": {"this_property": ["Our DFT code, r²SCAN+rVV10 single point with Bader charges (8 atoms, 160 k-points): 35 s on 4 vCPUs (Intel Xeon)."]}}